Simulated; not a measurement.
{"formula": "HfMoGa", "space_group": "Imma", "property": "optical response and colour of a metal", "method": {"name": "r²SCAN", "program": "dft", "known_error": "In our tests on 21 metals, its reflectance near 633 nm missed the measured one by 4 percentage points in the median, but by 19 to 28 in copper, TiN and AuAl₂, and in an earlier test by 38 in VN."}, "notes": ["The spectrum is that of independent particles, without local fields or spin–orbit coupling. The free electrons' damping isn't calculated, but taken as 0.1 eV. The transitions between bands are smeared by 0.1 eV, and their lifetimes, which would smooth peaks and dips, are left out.", "A reflectance is a flat surface's at normal incidence, and the colour is that of its mirror reflection in daylight. They and ε are means over polarisations. The film is free-standing and has that mean ε, and the sunlight is AM1.5G. The sphere is far smaller than the wavelength, and a value for a range is a mean over photon energy.", "The lowest plasmon is taken as the first energy at which ε₁ rises through zero with an ε₂ under 2, or under 5 if that zero is sharp. The strongest peak of energy loss can lie far higher. Over 8 eV ε₁ often grazes zero, so the plasmon can be many eV wide, and another zero could have counted. Its energy hasn't been tested against measurement."], "values": {"unscreened_plasma_energy_of_free_electrons_eV": 4.31, "least_unscreened_plasma_energy_over_polarisations_eV": 4.24, "polarisation_of_plasmon_and_onset": "none, as they are those of the mean ε", "lowest_plasmon_eV": 18.5, "interband_onset_eV": null, "reflectance_percent": {"450 nm": 56, "550 nm": 55, "633 nm": 57, "650 nm": 57}, "permittivity_at_633_nm": {"ε1": -0.03, "ε2": 25}, "interband_ε2": {"0.5 eV": 59, "0.75 eV": 33, "1 eV": 30, "1.25 eV": 31, "1.5 eV": 32, "2 eV": 24, "3 eV": 15, "5 eV": 8.3}, "plasmonic_quality_−ε1/ε2_at_633_nm": 0.0, "colour_CIELAB": {"L*": 79, "a*": 0, "b*": 0, "C*": 0}, "sunlight_absorbed_by_an_opaque_piece_percent": 41, "daylight_through_a_10_nm_film_percent": 19, "width_of_hyperbolic_range_eV": 0.0, "absorption_of_a_small_sphere_in_water_um2_per_um3": {"400 to 700 nm": 13, "700 to 1350 nm": 4.4}, "mean_interband_ε2_from_800_to_2500_nm": 34}, "structure": {"cell": {"a": 5.243, "b": 5.267, "c": 7.49}, "sites": [["Hf", "4e", 0, 0.25, 0.6187], ["Mo", "4c", 0.25, 0.25, 0.25], ["Ga", "4a", 0, 0, 0]], "relaxed_in": "r²SCAN", "starting_structure": "a calculated one from the Alexandria database"}, "ground_state": {"method": "r²SCAN", "program": "dft", "energy_above_hull_meV_per_atom": 60, "magnetic_order": "none"}, "notes_on_the_results": {"notes": ["The free electrons' plasma energy is 4.31 eV (4.4 along a, 4.3 along b and 4.2 along c). The mean ε₁ first rises through zero at 1.02 eV, but with an ε₂ of 31 that is too damped to count as a plasmon. The lowest zero that is sharp, or has little loss, is the plasmon at 18.50 eV.", "Up to 8 eV, the mean ε₂ of the transitions between bands has a local peak of 10 at 6.4 eV. It is already over 1 at 0.3 eV, the lowest energy that is looked at, so no onset is given. A clear window, in which it stays under 1 just above the plasmon, is looked for only where the plasmon lies under 5 eV.", "At 633 nm, by axis, ε is 1.5 + 21i along a, −0.02 + 22i along b and −1.6 + 31i along c. Depending on the polarisation, it reflects 53% along a, 55% along b and 61% along c, a contrast of 8 points.", "The absorption of a small sphere of it in water has no strong, clear peak between 0.5 and 5 eV, but rises to 55 μm² per μm³ by 5 eV. The sphere's plasmon needs ε₁ near −3.5 and a small ε₂.", "From 0.90 eV to 2.80 eV, ε₁ is negative for one polarisation and positive for another, and that is the widest of several such stretches. But to count as hyperbolic it has to be larger in size than ε₂ in both, and no such range is 0.05 eV wide. Within that stretch it comes nearest at 0.97 eV, where ε is −10 + 42i along a, −2.4 + 31i along b and 6.3 + 25i along c."]}, "run_times": {"this_property": ["r²SCAN single point with independent-particle optics (6 atoms, 576 k-points, 288-point k-mesh for the optics, 106 bands, k·p interpolation between the k-points): 58 s on 4 vCPUs (AMD EPYC)."]}}